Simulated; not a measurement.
{"formula": "YScGe", "space_group": "P-62m", "property": "optical response and colour of a metal", "method": {"name": "r²SCAN", "program": "dft", "known_error": "In our tests on 21 metals, its reflectance near 633 nm missed the measured one by 4 percentage points in the median, but by 19 to 28 in copper, TiN and AuAl₂, and in an earlier test by 38 in VN."}, "notes": ["The spectrum is that of independent particles, without local fields or spin–orbit coupling. The free electrons' damping isn't calculated, but taken as 0.1 eV. The transitions between bands are smeared by 0.1 eV, and their lifetimes, which would smooth peaks and dips, are left out.", "A reflectance is a flat surface's at normal incidence, and the colour is that of its mirror reflection in daylight. They and ε are means over polarisations. The film is free-standing and has that mean ε, and the sunlight is AM1.5G. The sphere is far smaller than the wavelength, and a value for a range is a mean over photon energy.", "These are the figures of the magnetic order that is given, and can change much with that order. The plasma energy and colour can be far off if the moments are false.", "The lowest plasmon is taken as the first energy at which ε₁ rises through zero with an ε₂ under 2, or under 5 if that zero is sharp. The strongest peak of energy loss can lie far higher. Over 8 eV ε₁ often grazes zero, so the plasmon can be many eV wide, and another zero could have counted. Its energy hasn't been tested against measurement.", "The remaining notes are on the crystal's structure and ground state.", "r²SCAN can give a metal moments that are too large, or that the real one lacks, and can choose the wrong order."], "structure": {"cell": {"a": 7.568, "c": 4.19}, "sites": [["Y", "3f", 0.4116, 0, 0], ["Sc", "3g", 0.7528, 0, 0.5], ["Ge", "1a", 0, 0, 0], ["Ge", "2d", "1/3", "2/3", 0.5]], "relaxed_in": "r²SCAN", "starting_structure": "a calculated one from the Alexandria database"}, "values": {"unscreened_plasma_energy_of_free_electrons_eV": 1.82, "least_unscreened_plasma_energy_over_polarisations_eV": 1.34, "polarisation_of_plasmon_and_onset": "along c", "lowest_plasmon_eV": 14.8, "interband_onset_eV": null, "reflectance_percent": {"450 nm": 46, "550 nm": 45, "633 nm": 44, "650 nm": 44}, "permittivity_at_633_nm": {"ε1": 8.6, "ε2": 15}, "interband_ε2": {"0.5 eV": 18, "0.75 eV": 15, "1 eV": 14, "1.25 eV": 13, "1.5 eV": 15, "2 eV": 16, "3 eV": 12, "5 eV": 7.8}, "colour_CIELAB": {"L*": 73, "a*": -1, "b*": 0, "C*": 1}, "sunlight_absorbed_by_an_opaque_piece_percent": 55, "daylight_through_a_10_nm_film_percent": 28, "width_of_hyperbolic_range_eV": 0.0, "absorption_of_a_small_sphere_in_water_um2_per_um3": {"400 to 700 nm": 14, "700 to 1350 nm": 4.5}, "mean_interband_ε2_from_800_to_2500_nm": 15}, "ground_state": {"method": "r²SCAN", "program": "dft", "energy_above_hull_meV_per_atom": 0, "magnetic_order": "ferromagnetic"}, "notes_on_the_results": {"notes": ["The free electrons' plasma energy is 1.82 eV (1.3 across c and 2.5 along c). The plasmon is given for light polarised along c, where the crystal conducts best. That polarisation's ε₁ first rises through zero at 0.65 eV, but with an ε₂ of 14 that is too damped to count as a plasmon. The lowest zero that is sharp, or has little loss, is the plasmon at 14.80 eV.", "Up to 8 eV, the mean ε₂ of the transitions between bands has a local peak of 19 at 1.7 eV. For light polarised along c, the ε₂ of the transitions between bands is already over 1 at 0.3 eV, the lowest energy that is looked at, so no onset is given. A clear window, in which it stays under 1 just above the plasmon, is looked for only where the plasmon lies under 5 eV.", "At 633 nm, depending on the polarisation, it reflects 45% across c and 42% along c, a contrast of 3 points.", "The absorption of a small sphere of it in water has no strong, clear peak between 0.5 and 5 eV, but rises to 53 μm² per μm³ by 5 eV. The sphere's plasmon needs ε₁ near −3.5 and a small ε₂.", "From 5.00 eV to 5.67 eV, ε₁ is negative for one polarisation and positive for another, and that is the widest of several such stretches. But to count as hyperbolic it has to be larger in size than ε₂ in both, and no such range is 0.05 eV wide. Within that stretch it comes nearest at 5.48 eV, where ε is 1.1 + 8.2i across c and −0.71 + 8.2i along c."]}, "run_times": {"this_property": ["r²SCAN single point with independent-particle optics (9 atoms, 588 k-points, 147 bands, k·p interpolation between the k-points, spin-polarised): 4.5 min on 4 vCPUs (AMD EPYC)."]}}